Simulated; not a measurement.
{"formula": "BeTe", "space_group": "F-43m", "property": "point defect", "of": {"defect": "I on Te's site"}, "method": {"name": "r²SCAN supercell at one k-point, searched from several starting structures in PBEsol, corrected for its size, and set against HSE06's band edges", "program": "VASP 6.6.1, with our DFT code for the band edges and the permittivity, and pydefect 0.10.1 for the correction", "known_error": "Twenty donors' levels were 0.15 eV from measured ones on average, but the seven deeper than 0.1 eV were 0.4 off and the worst 1.4; formation energies were 0.5 eV off for Schottky and Frenkel pairs, nearly all in halides, and a like calculation of neutral oxygen vacancies was 0.8 eV off."}, "notes": ["Charges from +1 to −1 were calculated, in a supercell of 54 atoms whose images lie 12.0 Å apart. There, at one mean-value k-point, away from Γ, VASP relaxed ten defect structures with PBEsol, and then, with r²SCAN, the best at each charge that the defect held. A relaxation stops, often at its first step in the second functional, once it is predicted to gain under 4 meV more in the first or 8 meV in the second, and that gain is counted. One that runs out of steps may have up to 50 meV left. The size correction (after Kumagai and Oba) uses a static permittivity of 8.2.", "I₂ is taken as no richer than at 1000 K and 1 bar, and all else is at 0 K.", "The remaining notes are on the crystal's structure and ground state.", "The gap in r²SCAN is typically 20 to 30% too narrow, by our tests.", "With spin–orbit coupling a gap in r²SCAN is usually too narrow, so it needn't be nearer the real one than the gap without."], "caution": "Some of these results are doubtful; see the notes after them.", "values": {"host_band_gap_eV": 2.7, "stable_charges": [1, -1], "further_charges_may_be_stable": true, "transition_levels": [{"charges": "+1/-1", "above_valence_band_eV": 2.6, "below_conduction_band_eV": 0.09}], "formation_energy_with_fermi_level_at_valence_band_top_eV": {"+1": 0.02, "-1": 5.23}, "formation_energy_with_fermi_level_in_mid_gap_eV": 1.37, "growth_for_these_energies": {"favours_the_defect": "most", "chemical_potentials_from_elements_at_0_K_eV": {"I": -1.06, "Te": -0.93}, "in_equilibrium_with": ["elemental Be", "I₂ gas at 1000 K and 1 bar"]}}, "structure": {"cell": {"a": 5.658}, "sites": [["Be", "4a", 0, 0, 0], ["Te", "4c", 0.25, 0.25, 0.25]], "relaxed_in": "r²SCAN", "starting_structure": "a calculated one from the Materials Project"}, "ground_state": {"method": "r²SCAN", "program": "our DFT code", "energy_above_hull_meV_per_atom": 0, "magnetic_order": "none"}, "notes_on_the_results": {"notes": ["Aligned by the mean electrostatic potential, HSE06's valence-band top lies 0.29 eV below r²SCAN's, and its conduction-band bottom 0.04 eV above r²SCAN's, whose gap is 2.37 eV with the supercell's settings. These values leave out spin–orbit coupling, which narrows the ground state's gap by 0.29 eV. Unless it is said below, a deep level stays put while those edges move, so its depth changes by that edge's shift.", "The level (+1/−1) takes more than one electron at once, but there the charge 0 lies 0.01 eV higher by a hydrogen-like estimate, so near that a negative U isn't shown.", "At a charge of +1, it has 4 Be at 2.60 to 2.62 Å, where Te had 4 Be at 2.45 Å. At a charge of −1, it has 3 Be at 2.52 to 2.55 Å, where Te had 4 Be at 2.45 Å, and 2 Be atoms have moved 1.2 Å off their sites.", "At a charge of −1 each of the search's usual starting structures that settled in PBEsol left the extra electrons in its conduction band, which lies too low, or just below it, in an orbital that reaches far from the defect. In the perfect supercell, the best of nine other k-points puts the lowest empty level 0.07 eV higher than the usual one does. So four distorted starting structures were relaxed again at that k-point, whose total energies can't be set against the usual one's. The lowest structure that kept those electrons localised was relaxed in r²SCAN at the usual k-point, and kept them there too. Their orbital's largest share, 27%, is on one Be. In that structure two Be have closed up from 4.00 to 2.06 Å apart, and have 26% and 27% of the orbital.", "Where this defect's charge is −1, an atom has left its site, or a carrier lies some way off, so the defect has no clear centre. The size correction's point charge is then put at whichever of several places, among the defect's parts, makes the correction largest. One point charge describes so extended a defect only roughly, so that energy and its levels are less sure.", "The level (+1/−1) lies so near the conduction-band bottom that the charge −1 may not be stable. Only the nearest neighbours are listed, so longer bonds may be left out. HSE06 often makes so wide a gap too narrow, by a few tenths of an eV or, in the widest, by over 2 eV, so levels may lie further from one edge or both than is given, and one just inside the true gap may be missed. The edges' error also passes into the formation energies of charged states, and of those with a shallow or localised carrier."]}, "run_times": {"this_property": ["Our DFT code, r²SCAN single point (2 atoms, 6×6×6 k-mesh): 3 s on 4 vCPUs (Intel Xeon).", "Our DFT code, HSE06 single point (2 atoms, 6×6×6 k-mesh): 4 s on 16 vCPUs (Intel Xeon).", "Our DFT code, r²SCAN single point with band energies (2 atoms, 7×7×7 k-mesh, bands at 4 k-points): 6 s on 4 vCPUs (Intel Xeon).", "Our DFT code, r²SCAN DFPT Γ-point phonons, permittivity and Born charges with their ground state (2 atoms, 6×6×6 k-mesh, 6×6×6 k-mesh for the density and further k-points of its own for the field's response): 9 s on 4 vCPUs (Intel Xeon).", "pydefect, finite-size charge corrections, 10 runs: 2 to 4 s each on 4 vCPUs (AMD EPYC), summing to 23 s.", "Its runs, timed or not, include those on the perfect crystal, and any on an element, but not those behind its hull of competing phases."]}}